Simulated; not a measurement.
{"formula": "Cu2HgSiTeS3", "space_group": "Cm", "property": "elastic stiffness", "method": {"name": "r²SCAN, from the stresses under strains of about 1% with the atoms relaxed, at 0 K", "program": "dft", "known_error": "In our tests of r²SCAN on semiconductors and insulators without moments, the bulk modulus was typically 6% from the measured one (167 crystals), and the shear modulus 4%, mostly too high (57)."}, "notes": ["The constants are the independent ones, in Voigt's notation, with x along a and y in the plane of a and b.", "The first three moduli are a polycrystal's, as Hill's means of Reuss's and Voigt's bounds, and they give the sound speeds and the Debye temperature. The hydrostatic bulk modulus is a single crystal's, in the limit of zero pressure. The minimum conductivity is Cahill's estimate of what vibrations alone would carry in the same solid fully disordered, at high temperature, and isn't the crystal's.", "An elastically stable crystal can still have unstable vibrations.", "The values leave out spin–orbit coupling.", "The remaining notes are on the crystal's structure and ground state.", "r²SCAN puts Cu's and Ag's filled d levels too high, so such a compound's gap is typically 0.6 to 1.1 eV too narrow, and can close."], "values": {"bulk_modulus_GPa": 68.8, "shear_modulus_GPa": 26.7, "young_modulus_GPa": 71.0, "poisson_ratio": 0.33, "elastically_stable": true, "elastic_constants_GPa": {"C11": 128, "C12": 34.1, "C13": 56.5, "C22": 102, "C23": 60.5, "C33": 88.9, "C44": 35.7, "C55": 35.7, "C66": 18.0, "C15": -1.1, "C25": -2.1, "C35": 0.5, "C46": -1.7}, "density_g_per_cm3": 5.66, "hydrostatic_bulk_modulus_GPa": 68.6, "bulk_modulus_bounds_GPa": [68.6, 69.0], "shear_modulus_bounds_GPa": [24.4, 29.1], "universal_anisotropy_index": 0.97, "bulk_over_shear_modulus": 2.57, "young_moduli_along_x_y_z_GPa": [91.4, 60.7, 41.7], "linear_compressibilities_along_x_y_z_per_TPa": [4.24, 5.54, 4.78], "longitudinal_sound_speed_km_per_s": 4.3, "transverse_sound_speed_km_per_s": 2.17, "mean_sound_speed_km_per_s": 2.44, "debye_temperature_K": 262, "minimum_lattice_thermal_conductivity_W_per_m_K": 0.63}, "structure": {"cell": {"a": 8.026, "b": 7.975, "c": 6.559, "beta": 125.86}, "sites": [["Cu", "4b", 0, 0.2242, 0], ["Hg", "2a", 0.4974, 0, 0.4831], ["Si", "2a", 0.9566, 0, 0.454], ["Te", "2a", 0.341, 0, 0.7563], ["S", "2a", 0.8876, 0, 0.7272], ["S", "4b", 0.348, 0.2834, 0.2122]], "relaxed_in": "r²SCAN", "starting_structure": "a calculated one from the Open Quantum Materials Database"}, "ground_state": {"method": "r²SCAN", "program": "dft", "energy_above_hull_meV_per_atom": 91, "magnetic_order": "none"}, "run_times": {"this_property": ["r²SCAN relaxation in a fixed cell for the elastic constants, 9 runs (8 atoms, 288 k-points): from 16 s (3 steps) to 50 s (5 steps) on 16 vCPUs (AMD EPYC), summing to 5.2 min.", "r²SCAN single point for the elastic constants (8 atoms, 288 k-points): 28 s on 4 vCPUs (AMD EPYC).", "Together these used 86 vCPU-minutes."]}}